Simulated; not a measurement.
{"property": "energy of a planar fault", "host": "Pt", "host_structure": "fcc", "fault": "intrinsic stacking fault on (1 1 1)", "series": ["The intrinsic stacking fault on (1 1 1) in fcc crystals", "Planar faults in fcc Pt"], "definition": "The energy is the excess over the perfect crystal, for each unit of the fault's area.", "method": "r²SCAN, with plane waves and PAW, in a periodic cell of 11 atoms with no vacuum, and one fault in its 25 Å. The stacking defines the structure, so none was searched for. The atoms and the cell relaxed along the normal, keeping the threefold symmetry. The plane waves faded out smoothly about a cutoff of 570 eV, with Gaussian smearing of 0.2 eV, and energies are taken to zero width. It was relaxed on 22×22×3 k-points, and its energy is on 40×40×5. The DFT code's search for lower electronic states ran on each final structure, and included magnetic ones. PBEsol, RPBE and LDA repeated it as single points on r²SCAN's structures, at 330, 330 and 330 eV. The structures were scaled by 0.994 for PBEsol, 1.013 for RPBE and 0.988 for LDA, which brings the pure host to that functional's own volume. There is no spin–orbit coupling, and no vibration or temperature. Neighbours are listed out to 3.40 Å, or to 1.22 times the nearest one's distance if that is more.", "known_errors": "Against measured intrinsic faults in eight fcc metals, three of them from compilations, the median error was 7% (11 mJ/m²) in r²SCAN, 9% in PBEsol and 21% in RPBE. Other stackings weren't checked, nor any hcp metal but Co. Cells half as long again moved 14 faults' energies by 1.2 mJ/m² (0.5%) on average, and at most by 9 (2.5%). A metal's expansion is an estimate, corrected by the finer mesh's stress and a guessed stiffness, and can differ by 0.05 Å from its relaxed structure's.", "fault_energy_mJ_per_m2": {"r2SCAN": 336, "PBEsol": 322, "RPBE": 280, "LDA": 335}, "agreement": "The methods agree on the sign. They span 56, or 18% of their mean size.", "at_the_fault_r2SCAN": {"energy_for_each_cell_of_the_plane_meV": 141.0, "area_of_that_cell_ang2": 6.73, "on_the_coarser_mesh_mJ_per_m2": 338, "expansion_along_the_normal_ang": 0.08, "before_relaxing_mJ_per_m2": 368, "layers_by_cubic_or_hexagonal_stacking": "ccccchhcccc", "nearest_inequivalent_atoms": [{"element": "Pt", "height_ang": -3.46, "stacking": "cubic", "neighbours_ang": "3 Pt at 2.781, 6 Pt at 2.787, 3 Pt at 2.806", "bader_charge_e": 0.01}, {"element": "Pt", "height_ang": -1.17, "stacking": "hexagonal", "neighbours_ang": "6 Pt at 2.787, 3 Pt at 2.806, 3 Pt at 2.832", "bader_charge_e": -0.01}]}, "perfect_crystal_r2SCAN": {"space_group": "Fm-3m (225)", "unstrained_cell_to_which_the_indices_refer": {"a_ang": 3.942, "b_ang": 3.942, "c_ang": 3.942, "alpha": 90.0, "beta": 90.0, "gamma": 90.0}, "bulk_modulus_at_fixed_shape_and_sites_GPa": 271, "atoms": [{"element": "Pt", "neighbours_ang": "12 Pt at 2.787", "bader_charge_e": 0.0}]}, "structure_r2SCAN": {"space_group": "P-3m1 (164)", "cell_ang": [[2.787, 0.0, 0.0], [1.394, 2.414, 0.0], [0.0, 0.0, 25.116]], "atoms_ang": ["Pt 0.000 0.000 -0.038", "Pt 2.787 1.609 2.238", "Pt 1.394 0.805 4.514", "Pt 0.000 0.000 6.787", "Pt 2.787 1.609 9.055", "Pt 1.394 0.805 11.355", "Pt 2.787 1.609 13.685", "Pt 1.394 0.805 15.985", "Pt 0.000 0.000 18.253", "Pt 2.787 1.609 20.526", "Pt 1.394 0.805 22.802"]}, "run_times": ["r²SCAN relaxation of the perfect crystal, in the DFT code (1 atoms): 16 s on 8 vCPUs (AMD EPYC).", "r²SCAN relaxation of a fault, with single points of it and of the perfect crystal, in the DFT code (11 atoms): 445 s on 16 vCPUs (AMD EPYC).", "PBEsol search for the perfect crystal's volume, in the DFT code (1 atoms): 5 s on 8 vCPUs (AMD EPYC).", "PBEsol single points on r²SCAN's structures, in the DFT code (11 atoms): 85 s on 16 vCPUs (AMD EPYC).", "RPBE search for the perfect crystal's volume, in the DFT code (1 atoms): 5 s on 8 vCPUs (AMD EPYC).", "RPBE single points on r²SCAN's structures, in the DFT code (11 atoms): 95 s on 16 vCPUs (AMD EPYC).", "LDA search for the perfect crystal's volume, in the DFT code (1 atoms): 4 s on 8 vCPUs (AMD EPYC).", "LDA single points on r²SCAN's structures, in the DFT code (11 atoms): 85 s on 16 vCPUs (AMD EPYC)."]}